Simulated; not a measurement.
{"formula": "Ba5Zn2Sn", "space_group": "I4/mcm", "property": "magnetic moments under pressure", "method": {"name": "r²SCAN, from cells of slightly less and more volume with the shape and atoms relaxed, at 0 K", "program": "dft", "known_error": "In our tests of r²SCAN on three strongly magnetic metals, the net moment's fall with pressure was within 12% of the measured one in two of them, but three times too small in YFe₂, and in 29 crystals whose d ln m/d ln V was 1 or more, another meta-GGA found no magnetic order in half, and typically differed by a factor of two in the rest."}, "notes": ["The values leave out spin–orbit coupling.", "The remaining notes are on the crystal's structure and ground state.", "r²SCAN can give a metal moments that are too large, or that the real one lacks, and can choose the wrong order."], "caution": "The crystal's structure or ground state is in some doubt; see the notes after the results.", "values": {"log_moment_slope_with_log_volume": 0.27, "hydrostatic_bulk_modulus_GPa": 19.5}, "structure": {"cell": {"a": 8.854, "c": 17.006}, "sites": [["Ba", "4c", 0, 0, 0], ["Ba", "16l", 0.1804, 0.6804, 0.146], ["Zn", "8h", 0.3986, 0.8986, 0], ["Sn", "4a", 0, 0, 0.25]], "relaxed_in": "r²SCAN", "starting_structure": "a calculated one from the Alexandria database"}, "ground_state": {"method": "r²SCAN", "program": "dft", "energy_above_hull_meV_per_atom": 35, "magnetic_order": "ferromagnetic"}, "notes_on_the_results": {"notes": ["With 2% less and more volume (steps of 0.02 in ln V), and the shape and atoms relaxed, in the same magnetic order, the pressure changes by +0.40 and −0.38 GPa, which is a bulk modulus of 19.5 GPa. Each 1% of volume changes a by 0.24% and c by 0.51%.", "The integral of the spin density's size, which is 0.32 μB per atom, changes by −0.58% when squeezed and by +0.52% when stretched, so d ln m/d ln V is 0.27. The net moment changes by −0.056 and +0.051 μB per formula unit.", "The remaining notes are on the crystal's structure and ground state.", "A distortion to a lower symmetry strains the crystal by up to 0.3% and shifts atoms by up to 0.03 Å, which is averaged out in the structure that is given."]}, "run_times": {"this_property": ["r²SCAN relaxation in a fixed cell, 8 runs (16 atoms, 128 k-points, spin-polarised): from 65 s (1 step) to 5.3 min (3 steps) on 16 vCPUs, summing to 25 min."]}}